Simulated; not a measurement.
{"formula": "BaCu4S3", "space_group": "Cmcm", "property": "refractive index and optical absorption", "method": {"name": "r²SCAN by independent particles, moved to HSE06's gap, without excitons, local fields, phonons or spin–orbit coupling", "program": "dft", "known_error": "In our tests on 54 crystals with direct gaps over 1.2 eV, it missed the refractive index measured below the gap by 3% on average, while Abbe numbers were about a quarter too high, and absorption near the edge was often only half the measured."}, "notes": ["The onsets share the error of HSE06's gap. In our tests on 80 compounds of Cu or Ag, HSE06 missed the measured gap by 0.35 eV on average, and was usually too narrow.", "Coordinates of k are in the reciprocal axes of the conventional cell.", "The remaining notes are on the crystal's structure and ground state.", "r²SCAN puts Cu's and Ag's filled d levels too high, so such a compound's gap is typically 0.6 to 1.1 eV too narrow, and can close."], "caution": "Some of these results are doubtful; see the notes after them.", "values": {"refractive_index_at_long_wavelengths": 2.87, "electronic_permittivity": 8.23, "refractive_index_at_589_nm": 3.14, "refractive_index_at_589_nm_by_polarisation": {"along a": 3.31, "along b": 3.1, "along c": 3.04}, "birefringence_at_long_wavelengths": 0.244, "birefringence_at_589_nm": 0.262, "abbe_number": null, "onset_of_direct_absorption_at_1_per_μm_eV": 1.47, "onset_above_band_gap_eV": 0.59, "onset_of_direct_absorption_at_10_per_μm_eV": 2.6, "direct_absorption_at_589_nm_per_μm": 5.2, "efficiency_of_an_ideal_solar_cell_0.5_μm_thick_by_direct_absorption_percent": 17.2}, "structure": {"cell": {"a": 3.93, "b": 14.471, "c": 10.102}, "sites": [["Ba", "4c", 0, 0.2544, 0.25], ["Cu", "8f", 0, 0.092, 0.522], ["Cu", "8f", 0, 0.5026, 0.1267], ["S", "4c", 0, 0.9423, 0.25], ["S", "8f", 0, 0.3504, 0.5512]], "relaxed_in": "r²SCAN", "starting_structure": "a measured one from the Crystallography Open Database"}, "ground_state": {"method": "r²SCAN", "program": "dft", "energy_above_hull_meV_per_atom": 9, "magnetic_order": "none"}, "notes_on_the_results": {"notes": ["Every transition is moved up by 0.73 eV, which makes the least direct gap 1.19 eV, as in HSE06. The band gap in HSE06 is 0.88 eV, and without phonons nothing is absorbed between the two.", "The transition across r²SCAN's least direct gap, at the zone-boundary point k = (0, 1, 0), is weak: its Kane energy 2|p|²/m is 0.09 eV, as a mean over polarisations (0.26 along a, 0.00 along b and 0.00 along c). The first transition at that point whose mean Kane energy is 1 eV or more lies 1.78 eV higher.", "Some polarisation reaches 1 per μm at 1.43 eV, and at 2.00 eV all of them do, a spread of 0.57 eV. By axis, it is first reached at 1.43 eV along a, 2.00 eV along b and 1.46 eV along c.", "Up to 8 eV, the mean ε₂, smoothed, has peaks of 9.7 at 3.3 eV and 7.8 at 5.2 eV.", "Light of 589 nm lies above the direct gap, so the index there is the real part of a complex one, which we haven't tested and which can change fast with the wavelength. The mean index rises by 0.2181 from 656 to 486 nm, for an Abbe number of 9.8, which doesn't count, since the crystal absorbs at or near those wavelengths.", "Sunlight (AM1.5G) offers 52.1 mA/cm² above the band gap of 0.88 eV, of which a film 500 nm thick on a mirror, with no reflection at its front, absorbs 32.1. With only the radiative loss of a perfect absorber with that gap, a film's efficiency would be 17.2%. That counts only direct absorption. With so indirect a gap a real film also absorbs with a phonon's help, as silicon does, and could be far more efficient. That is as uncertain as the absorption near the edge.", "The shift exceeds the gap that it corrects, so the strength of the absorption near the edge is uncertain."]}, "run_times": {"this_property": ["HSE06 single point with band energies (16 atoms, 81 k-points, bands at 1 k-point): 11 min on 16 vCPUs (AMD EPYC).", "HSE06 single point (16 atoms, 81 k-points): 2.2 min on 16 vCPUs (AMD EPYC).", "r²SCAN single point with independent-particle optics, 2 runs (16 atoms, 120 k-points): 37 s (1 k-point for the optics, 30 empty bands) and 13 min (68 empty bands) on 4 vCPUs (AMD EPYC).", "Together these used 4.3 vCPU-hours."]}}